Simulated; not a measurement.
{"material": "amorphous Al₃₅La₃₅Zr₃₀ oxide", "family": "optical oxide films and glasses", "design": {"base": "Zr", "second": "La", "second_percent": 35, "third": "Al", "third_percent": 35, "fourth": null, "fourth_percent": 0}, "nominal_atomic_percent": {"Al": 13.21, "La": 13.21, "O": 62.26, "Zr": 11.32}, "method": "One cell of this glass, which learned potentials quenched from the melt and DFT then relaxed. One cell's values scatter about the glass's. Springs kept the hot anions from pairing. So fast a quench leaves more disorder than a real glass has, and the composition may really crystallise or unmix. VASP then calculated the cells in r²SCAN+rVV10 at one k-point, without spin. A cell counts as relaxed if no force is over 0.15 eV/Å. A learned potential proposes how the ions follow a strain or a field, and directions in which it slides are pinned. That can leave one cell's modulus a fifth too high. The moduli are Voigt's averages, an upper bound. Neighbours are counted within 1.32 times the cation's usual distance to its three nearest anions, and their means are over the cations. The mean bond length averages each kind of bond's median. The formation energy is from the elements' crystals and molecules, whose runs had their own cutoff and k-meshes, with no correction. The electrons' responses are plain r²SCAN's. The spectrum is of independent electrons on a finer mesh, with the empty bands raised by HSE06's shift. Tauc's line is fitted where α is 30,000 to 200,000 per cm, and no gap is given where it ends well below the cells' lowest transitions. The index is at 633 nm, from ε∞ in a finite field, with that spectrum's dispersion.", "check_against_measurements": {"summary": "Against measurements on dense films and bulk glasses of oxides and oxynitrides, this method's mean error, and its root-mean-square error in a change, were: density 1% low and 5% (45 cases); Young's modulus 18% low and 21% (29 cases); index 1% high and 3% (34 cases); dielectric constant κ 3% low and 37% (76 cases); Tauc gap 13% low and 23% (31 cases, and 1 with no value). Over amorphous materials of all sorts, they were 1% high and 2% for 50 bond lengths, and 1% high and 13% for 53 coordination numbers. No formation energy or thermal conductivity was compared.", "properties": {"density": {"bar": "met", "least_change_taken_as_resolved": "12%"}, "Young's modulus": {"bar": "missed, with an error in a change of 21% (23% among films), against a bar of 11% and 64% for predicting no change", "least_change_taken_as_resolved": "26%"}, "refractive index": {"bar": "missed, with an error in a change of 4.1% among films, against a bar of 3.5% and 19% for predicting no change", "least_change_taken_as_resolved": "7%"}, "dielectric constant κ": {"bar": "missed, with an error in a change of 37% (45% among films), against a bar of 15% and 90% for predicting no change", "least_change_taken_as_resolved": "57%"}, "Tauc gap": {"bar": "missed, with an error in a change of 23%, against a bar of 9% and 39% for predicting no change", "least_change_taken_as_resolved": "26%"}, "mean bond length": {"bar": "missed, with an error in a change of 2.7% among films, against a bar of 2% and 22% for predicting no change", "least_change_taken_as_resolved": "4%"}, "mean coordination number": {"bar": "missed, with an error in a change of 13% (15% among films), against a bar of 10% and 69% for predicting no change", "least_change_taken_as_resolved": "17%"}}}, "known_limit": "In the comparison with measurements, five of nine films with much La or Zr had a calculated κ of 1.6 to 1.8 times the measured one, though two of LaLuO₃ had a third too little. So a rise in κ that comes from adding either may not be real.", "atoms_in_the_cell": {"Al": 13, "La": 13, "O": 61, "Zr": 11}, "density_g_per_cm3": 5.035, "youngs_modulus_gpa": 99.421, "mean_coordination": 5.757, "mean_bond_length_angstrom": 2.183, "formation_energy_ev_per_atom": -3.575, "static_dielectric_constant": 17.432, "refractive_index": 1.957, "tauc_gap_ev": 5.722, "bulk_modulus_gpa": 83.74, "shear_modulus_gpa": 38.177, "electronic_dielectric_constant": 3.728, "hse06_gap_between_levels_at_gamma_ev": 5.389, "failures": [], "structure_from_the_learned_potential": {"cubic_cell_side_angstrom": 11.132, "positions_angstrom": {"Al": [[0.572, 10.132, 3.208], [1.458, 10.82, 0.471], [5.928, 6.145, 1.766], [9.388, 10.98, 1.248], [5.021, 10.986, 10.426], [2.741, 7.807, 3.813], [9.45, 0.441, 4.124], [5.122, 1.973, 3.638], [5.25, 9.714, 8.222], [7.924, 9.612, 9.926], [0.574, 4.017, 8.902], [5.447, 2.813, 9.504], [3.955, 2.056, 1.228]], "La": [[10.874, 9.843, 6.603], [6.885, 1.092, 6.502], [3.836, 3.825, 6.865], [2.298, 0.881, 8.342], [6.064, 6.121, 9.195], [5.718, 7.639, 5.629], [3.478, 10.602, 5.233], [6.453, 9.995, 2.612], [0.525, 2.675, 0.677], [7.752, 3.091, 1.093], [0.314, 6.59, 1.889], [9.847, 7.116, 8.748], [0.751, 5.688, 5.835]], "O": [[8.848, 0.454, 5.719], [5.059, 7.991, 7.993], [10.391, 2.955, 9.496], [1.139, 4.697, 10.453], [4.949, 6.459, 0.298], [2.057, 9.21, 0.433], [6.45, 10.424, 9.406], [5.396, 0.329, 4.134], [8.102, 5.622, 8.45], [8.341, 1.642, 8.383], [8.044, 3.568, 3.552], [7.051, 3.52, 9.821], [5.668, 2.056, 1.961], [0.724, 0.515, 10.246], [4.012, 8.39, 2.745], [2.604, 6.281, 1.302], [3.46, 2.361, 3.128], [2.71, 6.028, 7.188], [1.257, 8.553, 3.27], [9.335, 9.957, 8.938], [2.685, 1.569, 6.009], [2.555, 0.98, 0.943], [8.446, 0.261, 2.674], [9.345, 1.222, 0.174], [10.296, 9.987, 4.231], [0.008, 10.667, 1.587], [6.655, 7.73, 2.042], [7.517, 6.31, 4.655], [1.956, 3.222, 8.271], [5.599, 2.892, 5.047], [1.643, 0.17, 3.941], [10.305, 5.812, 3.92], [7.657, 7.877, 9.961], [8.332, 9.731, 0.522], [9.906, 3.877, 1.544], [9.832, 7.716, 6.122], [2.184, 9.902, 7.119], [7.412, 5.515, 0.971], [5.1, 5.252, 3.036], [3.368, 3.724, 0.916], [0.721, 7.822, 7.836], [5.121, 2.069, 7.973], [0.054, 0.707, 7.667], [4.859, 1.594, 10.702], [10.621, 4.972, 7.919], [1.127, 3.722, 2.726], [3.93, 10.373, 9.192], [2.103, 6.198, 3.806], [4.462, 4.328, 9.459], [7.379, 8.949, 4.539], [10.064, 6.839, 11.085], [5.71, 5.412, 6.514], [5.502, 10.228, 6.614], [4.994, 9.863, 0.612], [0.118, 3.523, 5.291], [8.063, 3.528, 6.462], [10.592, 1.711, 3.586], [3.065, 7.211, 9.828], [9.495, 7.905, 2.378], [3.394, 8.153, 5.416], [2.691, 4.032, 4.886]], "Zr": [[8.941, 7.698, 4.347], [9.971, 0.839, 9.225], [1.549, 2.266, 4.44], [8.328, 7.405, 0.798], [2.692, 7.864, 7.88], [3.704, 8.22, 0.728], [8.701, 3.706, 8.355], [6.933, 4.439, 5.123], [3.109, 4.615, 2.945], [3.069, 5.294, 10.68], [10.057, 3.776, 3.594]]}}, "structure_relaxed_by_dft": {"cubic_cell_side_angstrom": 11.09, "positions_angstrom": {"Al": [[0.528, 10.054, 3.19], [1.458, 10.733, 0.453], [5.922, 6.1, 1.787], [9.353, 10.951, 1.232], [4.996, 10.945, 10.402], [2.717, 7.77, 3.817], [9.396, 0.459, 4.084], [5.104, 1.971, 3.624], [5.23, 9.688, 8.194], [7.886, 9.588, 9.878], [0.579, 4.027, 8.93], [5.456, 2.802, 9.466], [3.941, 2.029, 1.224]], "La": [[10.876, 9.834, 6.514], [6.858, 1.099, 6.454], [3.831, 3.81, 6.84], [2.309, 0.884, 8.32], [6.038, 6.11, 9.142], [5.676, 7.613, 5.564], [3.471, 10.564, 5.198], [6.426, 9.979, 2.588], [0.506, 2.64, 0.69], [7.736, 3.084, 1.074], [0.297, 6.497, 1.829], [9.804, 7.134, 8.672], [0.749, 5.688, 5.836]], "O": [[8.849, 0.483, 5.696], [5.057, 7.968, 7.94], [10.368, 2.94, 9.474], [1.1, 4.716, 10.494], [4.93, 6.401, 0.327], [2.019, 9.107, 0.452], [6.42, 10.411, 9.368], [5.395, 0.333, 4.13], [8.076, 5.629, 8.369], [8.316, 1.658, 8.321], [8.006, 3.527, 3.528], [7.054, 3.52, 9.768], [5.655, 2.05, 1.952], [0.722, 0.489, 10.199], [4.012, 8.377, 2.795], [2.613, 6.245, 1.329], [3.43, 2.306, 3.117], [2.726, 5.974, 7.181], [1.224, 8.489, 3.285], [9.296, 9.92, 8.882], [2.675, 1.561, 6.011], [2.575, 0.919, 0.923], [8.391, 0.305, 2.636], [9.323, 1.24, 0.166], [10.171, 9.915, 4.16], [0.008, 10.631, 1.576], [6.631, 7.695, 2.04], [7.485, 6.303, 4.586], [1.995, 3.233, 8.371], [5.563, 2.879, 5.041], [1.539, 0.12, 4.032], [10.265, 5.806, 3.927], [7.601, 7.861, 9.907], [8.304, 9.704, 0.51], [9.878, 3.914, 1.551], [9.748, 7.731, 6.114], [2.199, 9.874, 7.102], [7.39, 5.48, 0.971], [5.11, 5.195, 3.069], [3.337, 3.688, 0.919], [0.738, 7.758, 7.71], [5.117, 2.049, 7.942], [0.064, 0.712, 7.621], [4.856, 1.595, 10.663], [10.604, 4.959, 7.904], [1.111, 3.728, 2.736], [3.903, 10.307, 9.187], [2.111, 6.157, 3.817], [4.474, 4.303, 9.438], [7.326, 8.939, 4.518], [10.009, 6.801, 10.998], [5.686, 5.409, 6.481], [5.461, 10.218, 6.589], [4.978, 9.815, 0.623], [0.103, 3.494, 5.309], [8.049, 3.558, 6.401], [10.552, 1.712, 3.536], [3.095, 7.173, 9.79], [9.48, 7.877, 2.333], [3.328, 8.108, 5.444], [2.679, 3.994, 4.876]], "Zr": [[8.911, 7.707, 4.308], [9.935, 0.837, 9.169], [1.516, 2.246, 4.448], [8.292, 7.377, 0.775], [2.712, 7.837, 7.82], [3.703, 8.163, 0.744], [8.692, 3.717, 8.292], [6.886, 4.445, 5.066], [3.088, 4.586, 2.944], [3.062, 5.255, 10.633], [10.008, 3.78, 3.603]]}}, "run_times": ["melt and quench on the learned potential PET-MAD-S 1.6 (with VASP's single points, to correct its pressure), 6 runs (98 to 101 atoms): 4,316 to 8,583 s each on 4 vCPUs (AMD EPYC, Intel Xeon).", "r²SCAN+rVV10 relaxation in VASP, 6 runs (98 to 101 atoms): 585 to 1,333 s each on 16 vCPUs (AMD EPYC).", "r²SCAN response to a field in VASP, 4 runs (98 to 101 atoms): 1,502 to 2,922 s each on 16 vCPUs (AMD EPYC, Intel Xeon).", "r²SCAN+rVV10 force constants in VASP, 4 runs (98 to 101 atoms): 592 to 876 s each on 16 vCPUs (AMD EPYC, Intel Xeon).", "r²SCAN+rVV10 elastic constants in VASP, 6 runs (98 to 101 atoms): 1,329 to 1,746 s each on 16 vCPUs (AMD EPYC, Intel Xeon).", "HSE06 levels in VASP, 4 runs (98 to 101 atoms): 287 to 410 s each on 16 vCPUs (AMD EPYC, Intel Xeon).", "r²SCAN optical spectrum in VASP, 4 runs (98 to 101 atoms): 823 to 1,177 s each on 16 vCPUs (AMD EPYC, Intel Xeon)."]}